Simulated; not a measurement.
{"formula": "ZrAgZn", "space_group": "P6_3/mmc", "property": "plasma frequency and Fermi velocity", "method": {"name": "r²SCAN", "program": "The DFT code and BoltzTraP2 26.3.1", "known_error": "In our tests on 28 metals, its plasma frequencies missed the measured ones by 13% in the median and were mostly too high, most of all in the magnets Fe and FeSn, at 1.7 and 2.6 times the measured."}, "notes": ["BoltzTraP2 interpolated the bands from 960 irreducible k-points. The sums over the Fermi surface are at 300 K, without spin–orbit coupling. The plasma frequency is Drude's, unscreened. All electrons are taken to have one mean free path λ, which isn't calculated. Correlations that make electrons heavier are left out."], "values": {"plasma_frequency_eV": 4.64, "rms_fermi_velocity_1e5_m_per_s": 5.62, "resistivity_times_mean_free_path_1e-16_ohm_m2": 13.5, "lowest_plasma_frequency_eV": 2.63, "highest_plasma_frequency_eV": 7.12, "resistivity_times_mean_free_path_along_best_axis_1e-16_ohm_m2": 6.05, "resistivity_times_mean_free_path_along_worst_axis_1e-16_ohm_m2": 35.2}, "structure": {"cell": {"a": 4.622, "c": 5.715}, "sites": [["Zr", "2a", 0, 0, 0], ["Ag", "2c", "1/3", "2/3", 0.25], ["Zn", "2d", "1/3", "2/3", 0.75]], "relaxed_in": "r²SCAN", "starting_structure": "a calculated one from the Alexandria database"}, "ground_state": {"method": "r²SCAN", "program": "dft", "energy_above_hull_meV_per_atom": 41, "magnetic_order": "none"}, "notes_on_the_results": {"notes": ["The plasma frequency is 2.63 eV in the ab plane and 7.12 along c, with a root mean square of 4.64. On their own k-mesh, these sums have 0.46 states per eV and atom at the Fermi level.", "The resistivity times λ is 35.2 × 10⁻¹⁶ Ω m² in the ab plane and 6.05 along c, with a harmonic mean of 13.5."]}, "run_times": {"this_property": ["r²SCAN single point with band energies, 5 runs (6 atoms, 567 k-points): from 9 s (bands at 70 k-points) to 16 s (bands at 320 k-points) on 4 vCPUs (AMD EPYC), summing to 65 s.", "r²SCAN single point with band energies, 2 runs (6 atoms, 567 k-points): 6 s (bands at 396 k-points) and 7 s (bands at 960 k-points) on 16 vCPUs (AMD EPYC).", "BoltzTraP2, band interpolation and Boltzmann transport, 4 runs (6 atoms, 7 bands): from 7 s (70 irreducible k-points) to 13 s (960 irreducible k-points) on 4 vCPUs (AMD EPYC), summing to 44 s.", "Together these used 11 vCPU-minutes."]}}